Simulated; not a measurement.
{"formula": "Ca2IClF2", "space_group": "P4mm", "property": "effective masses", "method": {"name": "r²SCAN+rVV10 without spin–orbit coupling or phonons, as the bare bands' conductivity masses, averaged over each edge's carriers at 300 K", "program": "The DFT code and BoltzTraP2 26.3.1", "known_error": "In our tests against HSE06 with spin–orbit coupling, r²SCAN's mean masses were 8% off for the electrons of 12 semiconductors and 13% off for the holes of nine, which were mostly too light."}, "notes": ["A carrier's mass is the harmonic mean over directions.", "The distance to the next band is the least at one k-point, among the states within 0.1 eV of the edge.", "Spin–orbit coupling on its heavy atoms can change the masses markedly.", "Values are capped at 50 mₑ. A heavier mass is only rough, and the interpolation's noise can make it far too light.", "The remaining notes are on the crystal's structure and ground state.", "The gap of a halide in r²SCAN+rVV10 is typically 25 to 35% too narrow, by our tests."], "caution": "Some of these results are doubtful; see the notes after them.", "values": {"electron_mass_mₑ": 0.71, "electron_masses_by_direction_mₑ": {"in the ab plane": 0.75, "along c": 0.66}, "electron_density_of_states_mass_mₑ": 0.86, "effective_density_of_conduction_states_at_300_K_per_cm3": 2e+19, "conduction_bottom_at": "Γ", "distance_to_the_next_conduction_band_eV": 0.0, "hole_mass_mₑ": 0.83, "hole_masses_by_direction_mₑ": {"in the ab plane": 0.55, "along c": "over 50"}, "hole_density_of_states_mass_mₑ": 4.8, "effective_density_of_valence_states_at_300_K_per_cm3": 2.6e+20, "valence_top_at": "R", "distance_to_the_next_valence_band_eV": 1.03}, "structure": {"cell": {"a": 3.904, "c": 8}, "sites": [["Ca", "1a", 0, 0, 0], ["Ca", "1b", 0.5, 0.5, 0.323], ["I", "1a", 0, 0, 0.5372], ["Cl", "1b", 0.5, 0.5, 0.8714], ["F", "2c", 0.5, 0, 0.17]], "relaxed_in": "r²SCAN+rVV10", "starting_structure": "a calculated one, made by putting other elements into a structure from the Materials Project or the Crystallography Open Database and relaxing it with the learned potential PET-OMat"}, "ground_state": {"method": "r²SCAN+rVV10", "program": "dft", "energy_above_hull_meV_per_atom": 21, "magnetic_order": "none"}, "notes_on_the_results": {"notes": ["Holes, whose edge lies at R: 0.55 mₑ in the ab plane and 840 along c, with a harmonic mean of 0.83. Their density-of-states mass, with all bands and valleys, is 4.77 mₑ. At the edge's own wavevector, the next band lies 1.16 eV lower. Among the states within 0.1 eV of the edge, that vertical distance falls to about 1.03 eV.", "With spin–orbit coupling the valence top is at Γ, so the holes' masses may differ from these.", "The remaining notes are on the crystal's structure and ground state.", "The crystal's strongest bonds, judged by their lengths, formed layers before its relaxation, and now form a three-dimensional network."]}, "run_times": {"this_property": ["r²SCAN+rVV10 single point with band energies, 4 runs (6 atoms, 64 k-points): from 5 s (bands at 1 k-point) to 28 s (bands at 202 k-points) on 4 vCPUs (Intel Xeon), summing to 69 s.", "r²SCAN+rVV10 single point with band energies, 3 runs (6 atoms, 64 k-points): from 6 s (bands at 249 k-points) to 13 s (bands at 320 k-points) on 16 vCPUs (Intel Xeon), summing to 27 s.", "BoltzTraP2, band interpolation and Boltzmann transport (6 atoms, 4 bands, 532 irreducible k-points): 17 s on 4 vCPUs (AMD EPYC).", "Together these used 13 vCPU-minutes."]}}